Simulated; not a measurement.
{"property": "capture of carriers at a defect's level", "host": "β-Ga₂O₃", "formula": "Ga2O3", "space_group": "C2/m", "defect": "Mg on a site of Ga next to Sn on a site of Ga", "symbol": "Mg_Ga–Sn_Ga", "level": "(+1/0)", "lies_on": "site 2 of Ga's 2 kinds (6 O at a mean 2.00 Å in the crystal) and site 2 of Ga's 2 kinds (6 O at a mean 2.00 Å in the crystal)", "series": ["Capture at the levels of Mg_Ga–Sn_Ga in β-Ga₂O₃", "Capture at the (+1/0) level of Mg_Ga in β-Ga₂O₃, alone and with a neighbouring defect", "Capture at the (+1/0) level of Sn_Ga in β-Ga₂O₃, alone and with a neighbouring defect"], "method": "Every value is calculated by DFT, and not measured, in our plane-wave PAW DFT code. Each is under its method's name: the screened hybrid HSE06; DD-r²SCAN, which is r²SCAN with a share of 1/ε∞ = 0.265 of unscreened exact exchange; the middle-range hybrid HISS; or plain r²SCAN, whose gap is too narrow. The cell has 170 sites, on r²SCAN's lattice, with one mean-value k-point and smooth cutoffs centred on 510 eV (HSE06 and HISS) and 540 eV (DD-r²SCAN and r²SCAN). Each charge's start came from a search of many sites, shapes and spins in r²SCAN and HSE06, on an earlier build. HSE06 relaxed those starts. To find two states that a downhill path joins, one charge's structure is then given the other charge and relaxed. Each method relaxed both states at those spins, and followed each along the line through the minima, with closed shells kept unpolarised. Lower electronic states were searched for at both minima's structures, and not at the other points. The points take a looser SCF tolerance than the default, which moved a test's energy by under 0.2 meV. Where the carrier leaves its orbital on the defect, the difference of the two curves is extended as a straight line. Levels have Kumagai and Oba's correction (Phys. Rev. B 89, 195205), and count from that method's own band edges. The ions beyond the cell are added, as a second vibration that a point charge displaces, to the relaxation energies, Huang–Rhys factors, light, barriers and cross-sections. Cross-sections follow Alkauskas, Yan and Van de Walle (Phys. Rev. B 90, 075202), on each method's anharmonic curves. All take HSE06's electron–phonon coupling with the bands within 26 meV of the edge, uncorrected for the cell's charge, and a point charge's Sommerfeld factor at HSE06's harmonic mean mass. That analysis is by our own code. There is no spin–orbit coupling, dispersion term, vibrational entropy or narrowing of the gap by vibrations.", "lab_check": {"result": "This kind missed most of the marks that were set before it was compared with measurements. Only its levels passed. The figures are HSE06's, mostly for Si, Ge and GaN, and no gate oxide or silicon nitride was checked.", "levels": "Passed in HSE06 and DD-r²SCAN, and missed in the other two. 55 of 57 were found, and missed by 0.13 eV on average (10% of the gap), and by up to 0.67. DD-r²SCAN's missed by 0.13, HISS's by 0.18 and r²SCAN's by 0.28. Differences within a host missed by 0.14 eV, which is 90% of their mean size, though those over 0.2 eV had the right sign in 93% of pairs. The only three in oxides (Ga₂O₃ and ZnO) were all about 0.4 eV too shallow (34 to 71% of their depth). HSE06's gaps of GaN and AlN are 8% too narrow, and the other hybrids' 5 to 16% too wide. Oxides' gaps may be further off.", "relaxation_energies": "Missed. 20 were too large by 0.17 eV on average (53% of the measured mean), as an offset and not a factor, and the other hybrids' were larger still. In GaN about 0.07 eV of that comes from how the measured ones are defined. Changes within a host were good to 28%, and those over 0.1 eV had the right sign in 96% of pairs. Ten phonon energies were 37% too low, largely as they leave out the ions beyond the cell.", "light": "Missed. All 16 energies were too low, by 0.45 eV on average (17%; DD-r²SCAN's missed by 12% and HISS's by 11%) and by up to 1.3 in ZnO, though changes over 0.2 eV within a host all had the right sign. Ten widths in GaN were within 11% on average, but their order was unreliable.", "cross_sections": "Missed badly. 30 of 44 got a value. The 16 that release under three times their relaxation energy were off by a median factor of 10, and by up to 10⁵. The other 14 were off by a median factor of about 6,000, and by up to 10¹⁰ or more, nearly all too low, as were all 7 at attractive centres.", "barriers": "Missed. The cross-sections' own had a value for only 11, which missed by 0.02 eV on average, or as much as their size. Of the 16 classical barriers on the curves, 8 were under 0.1 eV, and the rest were 0.12 to 2.3 eV. So a high barrier or a small cross-section here doesn't show that the real capture is slow."}, "known_error": "A random sample, of 69 levels of 25 defects, was repeated in HSE06 in a cell about twice as large, at one k-point. In gaps over 2 eV the levels moved by 0.3% of the gap on average, the relaxation energies by 1.5% of their mean and the barriers by 5% of theirs. In narrower gaps those were 1.3%, 7% and 27%, the last mostly in a few cases. Cross-sections typically moved under twofold, but at worst by over 10⁵ (in Ge). By the later, fuller set of those repeats, about one in nine distances between the minima, and one in seven Huang–Rhys factors, moved by 10% or more. Searching 26 crossings in all coordinates changed their barriers by about 20% of their mean, and lowered 5 by over 0.1 eV. In a small cell, VASP's HSE06 repeated 172 sums of the two relaxation energies to 0.3% of their mean in the wider gaps, and to 0.5% in the narrower. In one more it ended in another electronic state, and was 55% higher. A barrier that rests on an extended curve is rough. Searching 61 defects again, with three times the random moves, found a lower state at 7 of their 183 stable charges (4%).", "definitions": "Q is the mass-weighted distance along the straight line from the higher charge's minimum (x = 0) to the lower's (x = 1). A charge's relaxation energy is its energy at the other's structure above its own minimum. Its phonon energy is from the cell's curvature along Q about that minimum, and its Huang–Rhys factor counts the phonons in its relaxation. A barrier on the curves is the least classical energy at which the two states meet, with the carrier at its band's edge. Tunnelling or a crossing off the line can make a real activation energy far lower, and a repulsive centre's field adds to it. Marcus's is (released − λ)²/4λ, for the mean relaxation energy λ, where the two are within twofold. A capture is inverted if it releases more than the final charge's relaxation energy. Light's energies are vertical ones, between the level and that band's edge. They're given where they lie in the gap and both charges keep the carrier on the defect, and don't show that it glows. A width is at half height, for a Gaussian. It takes one vibration along the line for all those in the cell, and so is narrower than they would give wherever soft and stiff ones both take part. A cross-section is for direct capture by many phonons alone, into one final structure, and is the coefficient over √(3kT/m), with the density-of-states mass. It leaves out capture through excited or hydrogen-like states, other vibrations, Auger capture and light, so a real one can be far larger. The carrier is taken to be in its band, though many oxides trap holes by themselves. A host's atom between the sites, with an empty site beside it, has sometimes just swung aside by about 1 Å, with its bonds whole. A small v is a vacancy.", "notes_with_values_in_HSE06_unless_they_name_another_method": ["In this host HSE06 traps a hole with no defect, about 0.24 eV from its band's edge. So a defect binds one only by as much as its level is deeper than that.", "Some of these results are doubtful; see the notes after them."], "band_gap_eV": {"HSE06": 4.21, "DD-r²SCAN": 5.54, "HISS": 5.39, "r²SCAN": 3.02}, "level_above_valence_band_eV": {"HSE06": 0.5, "DD-r²SCAN": 1.3, "HISS": 1.13, "r²SCAN": -0.07}, "distance_between_the_minima_u½Å": {"HSE06": 2.68, "DD-r²SCAN": 2.81, "HISS": 2.88, "r²SCAN": 0.85}, "longest_move_of_an_atom_Å": {"HSE06": 0.21, "DD-r²SCAN": 0.22, "HISS": 0.22, "r²SCAN": 0.05}, "part_of_each_relaxation_energy_from_ions_beyond_the_cell_eV": 0.3, "states": [{"charge": 1, "net_spin_μB": 1, "structure_in_HSE06": "One Mg lies on a 6-fold site of Ga, with 6 O at 1.98 to 2.12 Å. One Sn lies on a 6-fold site of Ga, with 6 O at 1.99 to 2.11 Å. Those two atoms are 3.04 Å apart.", "relaxation_is_a_rough_one_from_an_extended_curve_in": "HSE06 and r²SCAN", "relaxation_energy_eV": {"HSE06": 0.92, "DD-r²SCAN": 1.23, "HISS": 1.37, "r²SCAN": 0.37}, "phonon_energy_meV": {"HSE06": 30, "DD-r²SCAN": 32, "HISS": 32, "r²SCAN": 27}, "Huang_Rhys_factor": {"HSE06": 24.0, "DD-r²SCAN": 33.0, "HISS": 37.0, "r²SCAN": 6.6}}, {"charge": 0, "net_spin_μB": 0, "structure_in_HSE06": "One Mg lies on a 6-fold site of Ga, with 6 O at 2.00 to 2.19 Å. One Sn lies on a 6-fold site of Ga, with 6 O at 1.98 to 2.11 Å. Those two atoms are 3.09 Å apart.", "relaxation_energy_eV": {"HSE06": 1.34, "DD-r²SCAN": 1.48, "HISS": 1.55, "r²SCAN": 0.43}, "phonon_energy_meV": {"HSE06": 37, "DD-r²SCAN": 38, "HISS": 38, "r²SCAN": 40}, "Huang_Rhys_factor": {"HSE06": 32.0, "DD-r²SCAN": 35.0, "HISS": 36.0, "r²SCAN": 7.1}}], "electron_capture": {"reaction": "Mg_Ga–Sn_Ga(+1) + e⁻ → Mg_Ga–Sn_Ga(0)", "centre": "attractive", "energy_released_eV": {"HSE06": 3.71, "DD-r²SCAN": 4.25, "HISS": 4.26, "r²SCAN": 3.09}, "barrier_rests_on_an_extended_curve_in": "r²SCAN", "barrier_on_the_curves_eV": {"r²SCAN": "2.4 to over 2.5, by where the extension begins"}, "Marcus's_barrier_eV": {"HSE06": 1.47, "DD-r²SCAN": 1.54, "HISS": 1.35, "r²SCAN": "over 2.5"}, "emitted_light_eV": {"HSE06": 2.37, "DD-r²SCAN": 2.76, "HISS": 2.72, "r²SCAN": 2.66}, "its_width_at_0_K_eV": {"HSE06": 0.58, "DD-r²SCAN": 0.6, "HISS": 0.61, "r²SCAN": 0.42}, "absorbed_light_that_frees_the_carrier_eV": {"DD-r²SCAN": 5.48}, "doubts_on_the_cross_section": "The coupling along the line is very weak, as it is where symmetry forbids it, so other vibrations, or a band just past the edge, may carry the capture. An attractive centre often captures much faster through its hydrogen-like states.", "direct_multiphonon_cross_section_at_300_K_cm²": {"HSE06": "under 1e-24", "DD-r²SCAN": "under 1e-24", "HISS": "under 1e-24"}, "in_HSE06": {"coupling_eV_per_u½Å": 0.0012, "coupling_taken_at": "Mg_Ga–Sn_Ga(+1)", "Sommerfeld_factor_at_300_K": 7.7}}, "hole_capture": {"reaction": "Mg_Ga–Sn_Ga(0) + h⁺ → Mg_Ga–Sn_Ga(+1)", "centre": "neutral", "energy_released_eV": {"HSE06": 0.5, "DD-r²SCAN": 1.3, "HISS": 1.13, "r²SCAN": -0.07}, "barrier_rests_on_an_extended_curve_in": "HSE06, DD-r²SCAN and r²SCAN", "barrier_on_the_curves_eV": {"HSE06": 0.07, "DD-r²SCAN": 0.0, "HISS": 0.01}, "Marcus's_barrier_eV": {"HSE06": 0.09, "DD-r²SCAN": 0.0, "HISS": 0.02, "r²SCAN": 0.14}, "emitted_light_eV": {"DD-r²SCAN": 0.07}, "absorbed_light_that_frees_the_carrier_eV": {"HSE06": 1.84, "DD-r²SCAN": 2.78, "HISS": 2.67, "r²SCAN": 0.36}, "doubts_on_the_cross_section": "A value over 1.1e-14 cm² passes what s-wave scattering allows at 300 K, so it only shows that the capture is very fast.", "direct_multiphonon_cross_section_at_300_K_cm²": {"HSE06": 9.5e-15, "DD-r²SCAN": 8.3e-14, "HISS": 5.4e-14, "r²SCAN": 4.4e-17}, "its_range_among_the_hybrids_in_decades": 0.9, "in_HSE06": {"coupling_eV_per_u½Å": 0.05, "coupling_taken_at": "Mg_Ga–Sn_Ga(+1)", "Sommerfeld_factor_at_300_K": 1.0, "coefficient_at_300_K_cm³_per_s": 5.8e-08, "cross_section_cm²": {"150 K": 8.2e-15, "450 K": 1.1e-14}, "its_activation_energy_near_300_K_eV": 0.01}}, "agreement_between_methods": {"the_level_lies": {"in the gap's lower half": "HSE06, DD-r²SCAN and HISS", "outside the gap": "r²SCAN"}, "the_lower_barrier_on_the_curves_is": {"the hole's": "HSE06, DD-r²SCAN and HISS"}, "the_electron's_capture_is": {"inverted": "HSE06, DD-r²SCAN, HISS and r²SCAN"}, "the_hole's_capture_is": {"not inverted": "HSE06, HISS and r²SCAN", "inverted": "DD-r²SCAN"}, "range_of_λ_among_the_hybrids_as_percent_of_its_mean": 25}, "atoms_in_HSE06": {"orbital_that_takes_the_carrier": "By Löwdin's projections at x = 0.5 and one k-point, which can make like atoms differ, it has 68% on O10 (mostly p), and 3% on the half of the atoms that is furthest from the defect.", "bonds_and_near_distances_that_change_most_Å_from_+1_to_0": ["O10–Ga1 2.091 → 1.895", "Ga1–O13 1.974 → 2.105", "O10–Mg1 2.118 → 1.997", "Ga2–O10 1.919 → 1.801", "O7–Mg1 2.096 → 2.192", "O11–Ga3 2.125 → 2.050"], "columns": "atom | place at x = 0, in Å from the defect's middle | move to x = 1, in Å | moments at x = 0 and 1, in μB | Bader charges likewise", "nearest_atoms": ["Mg1 | 0.00 -1.52 0.04 | 0.02 -0.07 -0.08 | 0.01 0.00 | 1.75 1.75", "Sn1 | 0.00 1.52 -0.04 | 0.00 -0.02 0.00 | 0.00 0.00 | 2.61 2.61", "O1 | -1.93 -1.53 -0.43 | -0.02 0.02 0.02 | 0.03 0.00 | -1.38 -1.39", "O2 | 0.40 0.00 -1.26 | 0.01 0.00 -0.01 | 0.00 0.00 | -1.38 -1.38", "O3 | -1.99 1.51 -0.40 | 0.00 0.00 -0.01 | 0.00 0.00 | -1.34 -1.34", "O4 | 0.35 3.11 -1.24 | -0.01 -0.01 0.00 | 0.00 0.00 | -1.33 -1.33", "O5 | 1.95 -1.53 0.68 | 0.01 0.02 0.03 | 0.01 0.00 | -1.40 -1.39", "O6 | 1.96 1.54 0.64 | 0.00 0.01 0.00 | 0.00 0.00 | -1.34 -1.35", "O7 | -0.14 0.05 1.43 | 0.00 -0.01 -0.01 | 0.00 0.00 | -1.39 -1.38", "O8 | -0.14 -3.13 1.37 | 0.01 0.01 0.02 | 0.00 0.00 | -1.39 -1.39", "O9 | -0.16 3.07 1.38 | 0.01 -0.01 -0.01 | 0.00 0.00 | -1.34 -1.34", "O10 | 0.31 -3.12 -1.30 | 0.10 -0.01 0.06 | 0.82 0.00 | -0.82 -1.40", "Ga1 | -0.01 -4.66 0.08 | 0.03 0.10 -0.13 | 0.01 0.00 | 2.05 2.05", "Ga2 | -0.15 -3.06 -3.17 | 0.06 -0.01 0.20 | 0.01 0.00 | 1.98 1.97", "O11 | 1.90 -4.56 0.62 | 0.02 -0.03 0.03 | 0.01 0.00 | -1.34 -1.35", "O12 | 2.75 -4.54 -2.42 | 0.06 -0.03 -0.02 | 0.02 0.00 | -1.33 -1.34", "O13 | -0.15 -6.12 1.40 | 0.00 0.01 -0.04 | 0.00 0.00 | -1.35 -1.35", "Ga3 | 1.76 -6.10 2.07 | -0.01 0.02 -0.03 | 0.00 0.00 | 2.05 2.05"]}, "curves_in_HSE06": {"columns": "x | Q in u½Å | the cell's energy in eV above its own minimum, of Mg_Ga–Sn_Ga(+1) | of Mg_Ga–Sn_Ga(0). Brackets mark a point that the curve leaves out, as one charge's electrons are changing their state there or before it, and a dash one that wasn't obtained.", "points": ["-1.81 | -4.87 | 2.602 | 6.858", "-1.33 | -3.56 | 1.398 | 4.922", "-0.87 | -2.33 | 0.599 | 3.314", "-0.43 | -1.15 | 0.147 | 2.033", "0.00 | 0.00 | 0.000 | 1.044", "0.25 | 0.67 | 0.049 | 0.605", "0.50 | 1.34 | 0.185 | 0.277", "0.75 | 2.01 | 0.370 | 0.071", "1.00 | 2.68 | (0.532) | 0.000", "1.35 | 3.63 | (0.762) | 0.154", "1.69 | 4.53 | – | 0.617", "2.02 | 5.43 | – | 1.418", "2.36 | 6.33 | – | 2.620"]}, "host_crystal": {"primitive_cell_Å": ["0.0000 3.0398 0.0000", "-1.3888 0.0000 5.6410", "6.1283 -1.5199 0.0022"], "supercell_matrix": [[-2, -2, -1], [-4, 1, 0], [1, -1, -2]], "nearest_image_Å": 12.6, "means_over_directions_in_r²SCAN": {"optical_permittivity": 3.78, "static_permittivity": 11.0, "mean_longitudinal_optical_phonon_meV": 80}, "masses_of_one_band_and_valley_in_HSE06": {"electron": {"density_of_states": 0.27, "harmonic_mean": 0.27}, "hole": {"density_of_states": 3.7, "harmonic_mean": 3.6}}}, "notes_on_the_results": {"notes_with_values_in_HSE06_unless_they_name_another_method": ["In DD-r²SCAN the carrier changes its orbital on the defect between the minima. The curves keep to one orbital, so barriers beyond that change are less sure.", "In r²SCAN the level lies outside the gap, so one of the two charges would give up its carrier to a band."]}, "run_times": ["HSE06 relaxation and search for lower electronic states in our DFT code, 3 runs (170 atoms): 21 to 30 s each on one H100.", "HSE06 in our DFT code: both charges' relaxations, the points of both curves, and the searches for lower electronic states (170 atoms): 198 s on one H100.", "HSE06 relaxation of the perfect supercell, and band edges in the primitive cell, in our DFT code (170 atoms): 19 s on one H200.", "HSE06 electron–phonon couplings with the band edges in our DFT code (170 atoms): 179 s on one H100.", "DD-r²SCAN in our DFT code: both charges' relaxations, the points of both curves, and the searches for lower electronic states (170 atoms): 275 s on one H100.", "DD-r²SCAN relaxation of the perfect supercell, and band edges in the primitive cell, in our DFT code (170 atoms): 17 s on one H200.", "HISS in our DFT code: both charges' relaxations, the points of both curves, and the searches for lower electronic states (170 atoms): 299 s on one H100.", "HISS relaxation of the perfect supercell, and band edges in the primitive cell, in our DFT code (170 atoms): 51 s on one H200.", "r²SCAN in our DFT code: both charges' relaxations, the points of both curves, and the searches for lower electronic states (170 atoms): 981 s on 32 vCPUs (Intel Xeon 6975P-C).", "r²SCAN relaxation of the perfect supercell, and band edges in the primitive cell, in our DFT code (170 atoms): 20 s on 32 vCPUs (AMD EPYC)."]}